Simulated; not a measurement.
{"step": "Si–H → bare Si + H in a nearby bond", "site": "a dangling bond on Si, backed by two Si and one O", "place": "0.5 Å into the Si from interface 4, the lower (001) face of Si under SiO₂", "stack": "HfO₂/SiO₂ on Si(001)", "series": ["H that leaves one passivated site, to end in a nearby bond (at H114, a dangling bond on Si, backed by two Si and one O) in a stack of HfO₂/SiO₂ on Si(001), by the charge", "the step X–H → bare X + H in a nearby bond (X is the site's own atom), at the dangling bonds in a stack of HfO₂/SiO₂ on Si(001)", "X–H → bare X + H in a nearby bond (X is the site's own atom), at the dangling bond that H114 leaves in a stack of HfO₂/SiO₂ on Si(001), and in stacks of the same bonding, by the channel's share of Ge"], "model": "The clean cell has 289 atoms and is 10.9 × 10.9 Å in the plane. It repeats 16 Å of Si, 6 Å of amorphous SiO₂, 10 Å of amorphous HfO₂ and 6 Å of amorphous SiO₂, with no vacuum. The cell is a periodic stack of 16 Å of Si(001), at its own r²SCAN lattice in the plane, and 10 Å of amorphous HfO₂, of about 9.5 g/cm³, with 6 Å of amorphous SiO₂ between them on each side. The channel's two faces have 24 Si–O and 4 Si–H bonds, and 2 Si–Si between their own atoms. The film has just enough oxygen to close every shell. The learned potentials NEP89 and PET-MAD melted the film and cooled it over about 160 ps, with restraints that kept the faces' chosen bonds, the layers and a small dipole, and kept it from crystallising. It was chosen from several such quenches for a clean gap and a weak field in the channel, in r²SCAN. r²SCAN made and undid 24 defects in it, to let it settle, and relaxed its atoms and its period. A real interface has many local structures, and this is only one model.", "method": "Plane-wave PAW DFT in our DFT code, with waves that fade out about a cutoff of 510 eV and end at 561, the one k-point (¼, ¼, ¼) and 0.01 eV of Gaussian smearing. A model of springs sketched routes for this step, with its possible partners and the sides from which they meet. A learned potential followed those, and proposed 4 routes. The meta-GGA r²SCAN took a single point at each one's top, and relaxed the ends of each, with all atoms free in a fixed lattice. It ran a climbing-image nudged elastic band of five inner images on 3 of them, and the one with about the lowest top is given, with a preference for the named bonds and for low ends. The screened hybrid HSE06 then relaxed that route's ends and band again. The values in the double range-separated hybrid HISS are single points on HSE06's structures. The values in the GGA RPBE are single points on r²SCAN's structures. The periodic images of each stage's fitted dipole are removed by this study's own model of layered dielectrics. Every functional's start, top and end were solved with a search for lower electronic states. This is one step at one site of one model, and another mechanism can be lower. The energies have no vibrations, tunnelling or temperature.", "known_errors": "Against 10 measured activation energies of H₂'s reaction with dangling bonds and of the H's loss, with zero-point terms, HSE06 was 0.35 eV off on average (16% of their size). That missed our marks, but beat predicting no change between like cases. The others' mean misses were: HISS 0.36 eV (17%), r²SCAN 0.39 eV (18%). At the Si and Ge of a channel, its barriers counted from H₂ in the gas were on average 0.33 eV too low (21%), and its energies to free an H atom 0.48 eV too high (18%). Some of the measured barriers count from H₂ dissolved in the oxide, which could move that first error by 0.1 eV (6%) either way. Those are all in Si, SiGe, SiC or SiO₂, and no other material's, passivant's or step's energy was checked. In 162 cases drawn at random, a wider search from another seed found a top over 0.1 eV lower in r²SCAN for 11, by up to 1.05 eV (65% of its barrier). In 124 cases, VASP's r²SCAN barrier on the same structures differed by 0.01 eV on average (0.9%).", "notes": ["In HSE06 and r²SCAN H290 ends on Si1 alone, and not midway in a bond."], "conventions": "The reaction energy is the end's less the start's. Each is this route's own local minimum, with the reactants or the products side by side, and their lowest form can lie well under it. Atoms keep their numbers in the clean stack, but for added ones and the site's own H, which follow those, and z runs across the layers. Each near atom is given in one periodic image, so a bond may cross the cell's edge. An IAO charge is an atom's charge in our DFT code's intrinsic atomic orbitals.", "bonds_in_HSE06": {"broken": ["Si1–Si10", "Si4–H290"], "formed": ["Si1–H290"]}, "barrier_eV": {"HSE06": 2.85, "HISS": 3.13, "r²SCAN": 2.77, "RPBE": 2.56}, "reverse_barrier_eV": {"HSE06": 0.96, "HISS": 1.07, "r²SCAN": 0.98, "RPBE": 0.76}, "reaction_energy_eV": {"HSE06": 1.9, "HISS": 2.06, "r²SCAN": 1.8, "RPBE": 1.8}, "agreement_of_the_functionals": {"spread_of_the_barrier": "0.57 eV, or 20% of HSE06's barrier", "all_give_the_reaction_energy_one_sign": true}, "paths": {"HSE06": {"distance_along_it_angstrom": [0.0, 0.8, 1.78, 2.46, 3.35, 4.4, 5.42], "uncorrected_energy_eV": [0.0, 0.39, 2.06, 1.93, 2.85, 1.97, 1.9], "lengths_angstrom": {"Si1–Si10": [2.4, 2.41, 2.4, 2.38, 2.6, 3.18, 3.45], "Si1–H290": [4.29, 3.5, 2.99, 2.78, 2.0, 1.54, 1.49], "Si4–H290": [1.49, 1.48, 1.57, 1.72, 2.24, 3.0, 3.17], "Si10–H290": [3.23, 2.71, 1.86, 1.59, 1.54, 1.92, 2.52]}}, "r²SCAN": {"distance_along_it_angstrom": [0.0, 0.88, 1.84, 2.5, 3.33, 4.38, 5.51], "uncorrected_energy_eV": [0.0, 0.46, 1.95, 1.91, 2.77, 1.89, 1.8], "lengths_angstrom": {"Si1–Si10": [2.4, 2.42, 2.4, 2.38, 2.61, 3.16, 3.47], "Si1–H290": [4.31, 3.44, 2.98, 2.75, 2.02, 1.55, 1.49], "Si4–H290": [1.49, 1.48, 1.57, 1.71, 2.24, 3.02, 3.2], "Si10–H290": [3.24, 2.66, 1.86, 1.6, 1.54, 1.89, 2.59]}}}, "hydrogen's_vibrations_in_r²SCAN": {"moving_atoms_with_all_others_held": ["H290"], "harmonic_modes_per_cm": {"start": [647, 737, 2143], "top": ["783i", 736, 1859], "end": [731, 782, 2132]}, "zero_point_energy_to_add_eV": {"barrier": {"H": -0.058, "D": -0.041}, "reverse_barrier": {"H": -0.065, "D": -0.046}, "reaction_energy": {"H": 0.007, "D": 0.005}}}, "rates": {"about": "Estimates as (kT/h) exp(−barrier/kT), with any zero-point term above, and with no entropy or tunnelling. They are for atoms that already lie as at that end, so the supply of a reactant isn't in them. A barrier under 0.15 eV has none, nor has a path with no top between its ends, or an end that is held or that lies over a dip. The isotope ratio is from the harmonic partition functions of the modes above. An error of 0.1 eV is a factor of 18 at 125 °C, and of 6 at 400 °C.", "forward at 125 °C": {"log10_per_second": {"HSE06": -22.4, "HISS": -26.0, "r²SCAN": -21.4, "RPBE": -18.8}, "spread_in_decades": 7.2, "rate_over_that_with_D_for_every_moving_H": 1.8}, "forward at 400 °C": {"log10_per_second": {"HSE06": -7.8, "HISS": -9.9, "r²SCAN": -7.2, "RPBE": -5.6}, "spread_in_decades": 4.3, "rate_over_that_with_D_for_every_moving_H": 1.6}, "reverse at 125 °C": {"log10_per_second": {"HSE06": 1.6, "HISS": 0.2, "r²SCAN": 1.3, "RPBE": 4.1}, "spread_in_decades": 3.9, "rate_over_that_with_D_for_every_moving_H": 1.9}, "reverse at 400 °C": {"log10_per_second": {"HSE06": 6.4, "HISS": 5.6, "r²SCAN": 6.3, "RPBE": 7.9}, "spread_in_decades": 2.3, "rate_over_that_with_D_for_every_moving_H": 1.6}}, "electrons_in_HSE06": {"gap of Si, eV": 1.13, "start": {"iao_charges": {"H290": -0.11, "Si4": 0.7, "Si1": 1.06, "Si10": -0.13}}, "top": {"iao_charges": {"H290": 0.02, "Si4": 0.32, "Si1": 1.11, "Si10": -0.01}, "localised orbitals over the valence edge of Si": [{"eV": -0.14, "spin": "both", "filling": 1.0, "largest_shares": {"Si4": 0.34, "Si15": 0.13, "Si10": 0.05}}]}, "end": {"iao_charges": {"H290": -0.16, "Si4": 0.36, "Si1": 1.16, "Si10": 0.09}, "localised orbitals over the valence edge of Si": [{"eV": -0.34, "spin": "both", "filling": 1.0, "largest_shares": {"Si4": 0.22, "Si10": 0.11, "Si15": 0.04}}, {"eV": 1.35, "spin": "both", "filling": 0.0, "largest_shares": {"Si10": 0.17, "Si4": 0.08, "Si15": 0.04, "Si28": 0.03}}]}}, "ends_in_HSE06": {"start": [{"atom": "H290", "bonds_angstrom": {"Si4": 1.487}}, {"atom": "Si4", "bonds_angstrom": {"H290": 1.487, "O110": 1.635, "Si10": 2.337, "Si15": 2.347}, "bond_angles_degrees": [104.0, 104.0, 108.7, 111.7, 113.5, 114.0]}, {"atom": "Si1", "bonds_angstrom": {"O109": 1.628, "O111": 1.662, "Si9": 2.313, "Si10": 2.399}, "bond_angles_degrees": [96.3, 104.8, 105.8, 109.1, 109.5, 129.7]}, {"atom": "Si10", "bonds_angstrom": {"Si4": 2.337, "Si19": 2.361, "Si18": 2.384, "Si1": 2.399}, "bond_angles_degrees": [101.7, 101.9, 109.2, 109.5, 115.2, 119.2]}], "end": [{"atom": "H290", "bonds_angstrom": {"Si1": 1.488}}, {"atom": "Si4", "bonds_angstrom": {"O110": 1.666, "Si10": 2.299, "Si15": 2.411}, "bond_angles_degrees": [84.2, 98.1, 98.1]}, {"atom": "Si1", "bonds_angstrom": {"H290": 1.488, "O109": 1.633, "O111": 1.638, "Si9": 2.303}, "bond_angles_degrees": [104.6, 105.6, 106.5, 109.8, 112.7, 117.8]}, {"atom": "Si10", "bonds_angstrom": {"Si4": 2.299, "Si18": 2.322, "Si19": 2.335}, "bond_angles_degrees": [116.9, 117.1, 125.4]}]}, "near_atoms_in_HSE06_angstrom": {"start": {"H290": [2.04, -1.05, -1.01], "Si10": [0.12, -0.08, 1.39], "Si1": [-1.11, 1.6, 0.19], "Si4": [1.4, -1.62, 0.2], "O109": [0.15, 2.6, -0.07], "O111": [-1.92, 1.49, -1.26], "O110": [0.31, -2.75, -0.27], "Si19": [-1.18, -1.49, 2.77], "Si18": [1.56, 1.25, 2.75], "Si243": [-1.83, 2.19, -2.71], "O194": [-0.3, 2.77, -2.83], "Si2": [1.33, 3.72, 0.06], "Si3": [-0.7, -3.96, 0.14], "O152": [2.42, 1.81, -2.65], "Si11": [-2.46, -2.87, 1.31], "Si9": [-2.61, 2.63, 1.63], "Si15": [2.92, -2.82, 1.52], "O118": [-3.88, -1.43, -1.56], "Si8": [-4.13, -1.75, 0.04], "O115": [4.36, 1.03, -1.1], "Si185": [4.03, 1.49, -2.6], "Si28": [0.2, -2.83, 4.15], "Si17": [-1.15, 4.03, 2.84], "Si29": [2.92, -0.1, 4.15], "Si20": [1.63, -4.21, 2.9], "H116": [-3.95, 3.86, -0.94], "Si6": [-4.42, 3.45, 0.39]}, "top, those over 0.1 Å from the start": {"H290": [0.0, 0.0, 0.0], "Si10": [0.22, -0.17, 1.52], "Si4": [1.53, -1.62, -0.25], "Si15": [2.85, -2.76, 1.45]}, "end, those over 0.1 Å from the start": {"H290": [-1.04, 0.15, 0.13], "Si10": [0.71, -0.59, 1.78], "Si1": [-1.3, 1.61, 0.02], "Si4": [1.56, -1.66, -0.06], "O109": [0.17, 2.33, -0.03], "O111": [-2.15, 1.81, -1.36], "Si19": [-1.14, -1.57, 2.83], "Si18": [1.69, 1.22, 2.87], "Si243": [-1.91, 2.35, -2.85], "Si2": [1.27, 3.56, 0.1], "Si28": [0.25, -2.93, 4.19], "Si29": [3.02, -0.16, 4.24]}}, "other_routes_in_r²SCAN": ["Its top lies 0.02 eV over the given one's.", "Its top lies 0.08 eV over the given one's."], "run_times": ["r²SCAN relaxation in our DFT code (289 atoms): 156 s on 16 vCPUs (AMD EPYC).", "r²SCAN single point with a search for lower states in our DFT code, 5 runs (289 atoms): 184 to 757 s each on 32 vCPUs (AMD EPYC, Intel Xeon).", "sketches of the reaction's routes from a model of springs: 4 s on 2 vCPUs (AMD EPYC).", "searches for saddles and their ends with a learned potential, and not DFT (289 atoms): 53 s on one shared H100.", "r²SCAN single point in our DFT code, 4 runs (289 atoms): 78 to 197 s each on 16 vCPUs (AMD EPYC, Intel Xeon).", "r²SCAN relaxation of a reaction's end in our DFT code, 8 runs (289 atoms): 200 to 368 s each on 16 vCPUs (AMD EPYC, AMD EPYC 9755, Intel Xeon, Intel Xeon 6975P-C, Intel Xeon Platinum 8488C).", "r²SCAN elastic band in our DFT code, 3 runs (289 atoms): 1,398 to 1,626 s each on 32 vCPUs (AMD EPYC 9755).", "HSE06 relaxation in our DFT code (289 atoms): 481 s on 32 vCPUs (AMD EPYC).", "HSE06 single point with a search for lower states in our DFT code, 5 runs (289 atoms): 74 to 100 s each on one H100.", "HSE06 relaxation of a reaction's end in our DFT code, 2 runs (289 atoms): 19 to 24 s each on one H100.", "HSE06 elastic band in our DFT code (289 atoms): 167 s on one H100.", "HISS single point with a search for lower states in our DFT code, 4 runs (289 atoms): 113 to 139 s each on one H100.", "HISS single point with a search for lower states in our DFT code (289 atoms): 100 s on one H200.", "RPBE single point with a search for lower states in our DFT code, 5 runs (289 atoms): 114 to 426 s each on 32 vCPUs (AMD EPYC, AMD EPYC 9755, Intel Xeon).", "r²SCAN displacements of hydrogen in our DFT code, 3 runs (289 atoms): 586 to 870 s each on 16 vCPUs (Intel Xeon)."]}